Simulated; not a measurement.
{"formula": "K2Zn2MnTe4", "space_group": "C2/m", "property": "electric field gradients and quadrupole couplings", "method": {"name": "r²SCAN+rVV10", "program": "dft", "known_error": "In our tests on 74 crystals, none a known magnet or with a U, 83 quadrupole couplings lay typically 10% from the measured ones, but small ones can be far off, and in four salts with nearly degenerate d orbitals Fe's Mössbauer splittings were mostly 1.6 to 3 times too large."}, "notes": ["The gradients are for atoms at rest. Vzz is the tensor's principal value of largest size. A coupling is the size of eQVzz/h, for the isotope's tabulated quadrupole moment Q (Stone, IAEA, INDC(NDS)-0833, 2021). A site's number counts its element's sites in the structure's order.", "Spin–orbit coupling is left out, which can move the gradients at and beside Te. In our tests it moved some heavy elements' by next to nothing, and Bi's in Bi₂Se₃ by over half.", "The gradients are those of the magnetic state, whose order, uneven filling of the orbitals or slight distortion can give a site a gradient or an asymmetry that the structure's symmetry forbids. Where it makes a site's atoms differ, the largest is given. An NQR line leaves out the hyperfine field of that order, which would split it.", "The remaining notes are on the crystal's structure and ground state.", "Without a U, the gap in r²SCAN+rVV10 of a compound with moments on an open d shell can be several times too narrow.", "r²SCAN+rVV10 can choose the wrong magnetic order, or give one to a crystal that really has none."], "values": {"sites": {"K": {"Vzz_1e21_V_per_m2": -0.34, "asymmetry": 0.21, "isotope": "39K", "quadrupole_coupling_size_MHz": 0.503, "highest_NQR_line_MHz": 0.253}, "Zn": {"Vzz_1e21_V_per_m2": -2.72, "asymmetry": 0.29, "isotope": "67Zn", "quadrupole_coupling_size_MHz": 8.01, "highest_NQR_line_MHz": 2.36}, "Mn": {"Vzz_1e21_V_per_m2": 6.95, "asymmetry": 0.05, "Vzz_axis": "towards a neighbouring Te", "isotope": "55Mn", "quadrupole_coupling_size_MHz": 55.4, "highest_NQR_line_MHz": 16.6}, "Te1": {"Vzz_1e21_V_per_m2": -8.88, "asymmetry": 0.04}, "Te2": {"Vzz_1e21_V_per_m2": 17.7, "asymmetry": 0.5}}}, "structure": {"cell": {"a": 16.389, "b": 4.236, "c": 8.183, "beta": 108.98}, "sites": [["K", "4i", 0.1242, 0, 0.5513], ["Zn", "4i", 0.3276, 0, 0.0214], ["Mn", "2a", 0, 0, 0], ["Te", "4i", 0.2066, 0, 0.1898], ["Te", "4i", 0.4851, 0, 0.2292]], "relaxed_in": "r²SCAN+rVV10", "starting_structure": "a calculated one from the Alexandria database"}, "ground_state": {"method": "r²SCAN+rVV10", "program": "dft", "energy_above_hull_meV_per_atom": 41, "magnetic_order": "antiferromagnetic"}, "notes_on_the_results": {"notes": ["By Löwdin's projections, Mn's d orbitals hold 5.35 electrons, and dxy + dx²−y² − (dxz + dyz)/2 − dz² is +0.10, with z along the axis of Vzz. These counts move charge from anions to cations, so they compare only between sites with like neighbours, and to about 0.03 electron. A positive imbalance makes Vzz more positive, but uneven p orbitals, which aren't counted, often outweigh it."]}, "run_times": {"this_property": ["r²SCAN+rVV10 single point with electric field gradients (18 atoms, 80 k-points, spin-polarised): 39 s on 16 vCPUs (Intel Xeon).", "r²SCAN+rVV10 single point (18 atoms, 80 k-points, spin-polarised): 61 s on 16 vCPUs (Intel Xeon).", "Together these used 27 vCPU-minutes."]}}